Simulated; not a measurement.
{"fragment": "Al(CH3)3I", "formula": "AlC3H9I", "face": "D0₂₃-ZrAl₃(110)", "about": "Part of a network of reactions for the thermal atomic layer deposition of ZrAl3 on itself. The slab was cut from the crystal at rev-vdW-DF2's lattice (a = 4.007, c = 17.296 Å), and is 8.6 Å thick, with its lowest 57% of atoms held and Al outermost. In rev-vdW-DF2 it had the lowest surface energy of 26 endings of 5 low-index faces that aren't polar, each in its smallest cell, at chemical potentials midway between those of the film's equilibria with its two neighbouring solids. In rev-vdW-DF2's tests of this slab with Cl, CO and an adatom, a finer k-mesh than the energies' moved an energy of adsorption by up to 0.03 eV (1.9%), a wider cell (where the site was the same) by 0.01 eV (0.7%), and more held layers by 0.05 eV (3.6%), where the percentages are of those energies' mean size. The film is taken to be this form of the crystal, though it may grow in another, or be amorphous.", "method": "Plane-wave PAW DFT. rev-vdW-DF2 made the structures and vibrations, from starts that learned potentials proposed, and r²SCAN+rVV10, optB88-vdW and RPBE are single points on those structures. optB88-vdW is close kin to rev-vdW-DF2, so their agreement shows little, and RPBE has no dispersion, so it binds large fragments too weakly. A star marks what is adsorbed. Each fragment is alone in its cell on a clean face, where a film that grows is crowded and rough. Energies are electronic, with no zero-point energy unless they say so. The slab is Al66Zr18, with its lowest 48 atoms held, in a cell of 1.47 nm² by 27.5 Å, with a dipole correction. Its k-mesh is 2×2 shifted for structures and 3×3 shifted for energies, which are extrapolated from a Gaussian smearing of 0.2 eV. Each energy had a search for lower electronic states. rev-vdW-DF2's also tested for a magnet, and the other methods have spin only where it found one. Free molecules and solids were relaxed in rev-vdW-DF2 too, in cells and meshes of their own, and each method has one cutoff for them and the slab. Atoms count as bonded within 1.22 times the sum of their covalent radii plus 0.1 Å, and hollows of different stacking aren't told apart. Wavenumbers are with the slab held still, so by the reduced mass the stretch of a bond to one of its atoms is too low, by up to about half where that atom is much the lighter.", "search": "The learned potential PET-MAD relaxed 112 starts, which were made by docking it at random sites. It then tried 96 changes to the lowest. Another learned potential relaxed 144 more starts. DFT relaxed 5 of the proposed structures.", "known_errors": ["Against 9 binding energies of H, O and small molecules on Ru, Rh and Ir, derived from measurements, the mean absolute error was 0.33 eV (29% of the mean size) in rev-vdW-DF2, 0.49 (43%) in r²SCAN+rVV10, 0.33 (29%) in optB88-vdW and 0.29 (25%) in RPBE. In rev-vdW-DF2, all of them were too strong. RPBE's error is mostly that of NH₃ and two alkanes, which it binds too weakly or not at all. In rev-vdW-DF2, 7 differences between them of over 0.2 eV (0.61 on average) were 25% off, and 100% had the right sign. So rev-vdW-DF2 missed our pass mark (0.2 eV and 25%, with differences under 50% off and 85% right in sign). Trends between faces are barely tested. No measured case had a halogen, a precursor or a large ligand, or was on Mo or a compound.", "In all 26 whole reactions that were checked against tabulated enthalpies (of metal halides, carbonyls and RuO₄), all four methods put the way from the gaseous precursor to the film too far uphill, by a mean 1.6 to 1.9 eV a molecule (47% to 57% of the mean size). Their spread doesn't show this error, and how it's shared among the steps is unknown.", "A random 75 early fragments were searched again, about three times as hard and from another seed. In rev-vdW-DF2 that found a state over 0.1 eV lower (3% of a mean formation energy) in 6 of them, by at most 0.8 eV. The larger ones among them had had about 50 to 65 starts on PET-MAD, where later ones have 112."], "first_starts_that_became_something_else_on_PET-MAD": {"Al(CH3)3* + I*": 34, "Al(CH3)2I* + CH3*": 10, "Al(CH3)2* + CH3* + I*": 5}, "formation_energy_eV": {"reaction": "Al(solid) + 3 CH4(g) + HI(g) → Al(CH3)3I* + 2 H2(g)", "rev-vdW-DF2": -0.51, "r²SCAN+rVV10": -0.45, "optB88-vdW": -0.83, "RPBE": 0.54, "range": "1.37 eV, 235% of their mean size (0.38 eV without RPBE)", "signs": "differ, but only by RPBE's"}, "in_rev-vdW-DF2": {"bonded": "I to 2 Al", "bonds_to_the_slab_Å": {"I14–Al(s)": [2.84, 2.84]}, "own_bonds_Å": {"Al1–C2": 2.0, "Al1–C6": 1.97, "Al1–C10": 1.97, "Al1–I14": 3.07}, "bader_charge_e": -0.79, "bader_charges_e": {"Al1": 2.24, "C2": -0.7, "C6": -0.72, "C10": -0.71, "I14": -0.72}, "work_function_eV": {"clean": 4.21, "with_it": 4.44}, "largest_move_of_a_slab_atom_Å": 0.11, "wavenumbers_cm-1": "26 29 46 49 58 70 84 94 98 112 121 124 165 174 185 498 561 569 592 624 633 702 719 724 1095 1176 1183 1385 1394 1397 1401 1403 1409 2858 2907 2924 2955 2968 2986 2989 3003 3008", "poses_and_their_eV_above_it_on_the_structures_mesh": [["I to 2 Al", 0.0], ["I to 2 Al", 0.03]], "structure_Å": "Al1 0.00 0.00 3.79; C2 -1.64 -0.22 2.68; H3 -2.06 0.76 2.41; H4 -1.32 -0.75 1.76; H5 -2.44 -0.83 3.14; C6 1.14 1.56 3.40; H7 2.09 1.54 3.96; H8 0.62 2.50 3.69; H9 1.38 1.65 2.33; C10 0.06 -0.90 5.54; H11 -0.55 -0.33 6.27; H12 1.08 -0.96 5.96; H13 -0.36 -1.92 5.51; I14 1.81 -2.06 2.43; Al(s) 0.70 -3.09 0.02; Al(s) 2.82 -0.94 0.02"}, "run_times": ["a search for a fragment's poses with the learned potential PET-MAD (98 atoms): 662 s on 16 vCPUs (AMD EPYC).", "relaxations with a learned potential, and not DFT (98 atoms): 54 s on one shared H100.", "rev-vdW-DF2 relaxation of a slab, 6 runs (84 to 98 atoms): 34 to 512 s each on 16 vCPUs (AMD EPYC, Intel Xeon).", "rev-vdW-DF2 single point on a slab, with a search for lower electronic states, 3 runs (84 to 98 atoms): 20 to 343 s each on 16 vCPUs (AMD EPYC).", "r²SCAN+rVV10 single point on a slab, with a search for lower electronic states, 2 runs (84 to 98 atoms): 112 to 446 s each on 16 vCPUs (AMD EPYC, Intel Xeon).", "optB88-vdW single point on a slab, with a search for lower electronic states, 2 runs (84 to 98 atoms): 41 to 71 s each on 16 vCPUs (AMD EPYC).", "RPBE single point on a slab, with a search for lower electronic states, 2 runs (84 to 98 atoms): 30 to 70 s each on 16 vCPUs (AMD EPYC, Intel Xeon).", "rev-vdW-DF2 force constants of an adsorbate by finite differences in the DFT code, 3 runs (98 atoms): 345 to 1,363 s each on 16 vCPUs (AMD EPYC, Intel Xeon)."]}